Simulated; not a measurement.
{"formula": "C10H11BrN3O3Re", "space_group": "P-1", "property": "Bader charges", "method": {"name": "r²SCAN+rVV10, with Bader's analysis of the density", "program": "our DFT code", "known_error": "In our tests on over 100 crystals, our DFT code's and VASP's mean charges of an element differed by 0.01 e in the median, and by about 0.3 e at most, in perchlorates, where our DFT code's match a calculation with all the electrons."}, "notes": ["Sites are numbered by element in the order of the structure's list, and are given only where an element's atoms differ by 0.05 e or more.", "A Bader charge is not an oxidation state: in a salt it's usually smaller, and in an alloy it also counts how the atoms share the space.", "Our own script averages the atoms' charges, and gives any maximum of the density on a bond between two like atoms of a non-metal or metalloid to those atoms.", "The values leave out spin–orbit coupling.", "The remaining notes are on the crystal's structure and ground state.", "In a crystal of molecules, the gap in r²SCAN+rVV10 was typically 35 to 45% narrower than by G₀W₀ in our tests."], "caution": "The crystal's structure or ground state is in some doubt; see the notes after the results.", "structure": {"cell": {"a": 7.287, "b": 8.54, "c": 11.854, "alpha": 100.62, "beta": 106.6, "gamma": 107.41}, "sites": [["Re", "2i", 0.0595, 0.0495, 0.2347], ["C", "2i", 0.0665, 0.1714, 0.8837], ["C", "2i", 0.2195, 0.9555, 0.34], ["C", "2i", 0.2315, 0.4902, 0.6919], ["C", "2i", 0.2323, 0.4579, 0.5648], ["C", "2i", 0.2233, 0.7912, 0.9406], ["C", "2i", 0.2716, 0.1126, 0.1709], ["C", "2i", 0.2406, 0.4628, 0.3791], ["C", "2i", 0.2617, 0.5159, 0.2695], ["C", "2i", 0.2776, 0.5677, 0.4955], ["C", "2i", 0.3432, 0.7251, 0.0237], ["O", "2i", 0.1421, 0.3092, 0.9517], ["O", "2i", 0.3121, 0.8925, 0.3994], ["O", "2i", 0.4019, 0.1461, 0.1311], ["N", "2i", 0.1247, 0.8448, 0.8761], ["N", "2i", 0.175, 0.2985, 0.4915], ["N", "2i", 0.1755, 0.297, 0.3773], ["H", "2i", 0.1287, 0.1866, 0.5124], ["H", "2i", 0.0988, 0.392, 0.6955], ["H", "2i", 0.127, 0.5423, 0.2214], ["H", "2i", 0.2237, 0.6159, 0.721], ["H", "2i", 0.2438, 0.642, 0.0596], ["H", "2i", 0.2742, 0.416, 0.2038], ["H", "2i", 0.3703, 0.4874, 0.757], ["H", "2i", 0.3271, 0.7055, 0.5249], ["H", "2i", 0.3967, 0.6338, 0.2975], ["H", "2i", 0.4118, 0.6515, 0.9756], ["H", "2i", 0.4668, 0.8313, 0.1005], ["Br", "2i", 0.2385, 0.0345, 0.6754]], "relaxed_in": "r²SCAN+rVV10", "starting_structure": "a measured one from the Crystallography Open Database"}, "values": {"mean_charges_e": {"Re": 1.55, "C": 0.46, "O": -1.22, "N": -1.03, "H": 0.11, "Br": -0.61}, "charges_of_unlike_sites_e": {"C1": 0.86, "C2": 0.89, "C3": 0.01, "C4": 0.46, "C5": 0.99, "C6": 0.85, "C7": 0.49, "C8": 0.0, "C9": -0.01, "C10": 0.07, "N1": -1.41, "N2": -0.87, "N3": -0.82, "H1": 0.49, "H2": 0.04, "H3": 0.02, "H4": 0.06, "H5": 0.1, "H6": 0.04, "H7": 0.04, "H8": 0.11, "H9": 0.06, "H10": 0.11, "H11": 0.15}, "mean_basin_volumes_Å3": {"Re": 13.8, "C": 10.0, "O": 19.3, "N": 13.6, "H": 6.2, "Br": 38.3}}, "ground_state": {"method": "r²SCAN+rVV10", "program": "our DFT code", "energy_above_hull_meV_per_atom": 209, "magnetic_order": "none"}, "notes_on_the_results": {"notes": ["The remaining notes are on the crystal's structure and ground state.", "Its volume ends 9% smaller and its cell's a ends 7% shorter than in the measured structure from which it began. The calculation leaves out thermal and zero-point expansion."]}, "run_times": {"this_property": ["Our DFT code, r²SCAN+rVV10 single point with Bader charges (58 atoms, 60 k-points): 55 s on 16 vCPUs (Intel Xeon)."]}}